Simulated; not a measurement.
{"formula": "Ni3Ge", "space_group": "Pm-3m", "property": "Raman spectrum", "method": {"name": "harmonic modes at Γ, from force constants by perturbation theory in r²SCAN", "program": "The DFT code, with our own scripts for the modes and their symmetries", "known_error": "In our tests on 8 metals, half of 23 measured Raman lines were met within 2.1%, but three were 13 to 15% off."}, "notes": ["The k-points can move a metal's low modes far: in our tests a denser mesh raised one by half in one metal, and made a large imaginary one real in another."], "caution": "The crystal's structure or ground state is in some doubt; see the notes after the results.", "structure": {"cell": {"a": 3.533}, "sites": [["Ni", "3c", 0, 0.5, 0.5], ["Ge", "1a", 0, 0, 0]], "relaxed_in": "r²SCAN", "starting_structure": "a calculated one from the Materials Project"}, "values": {"lines_allowed_by_symmetry": 0, "strongest_line_cm-1": null, "strongest_line_percent_of_area": null, "strongest_line_efficiency_1e-9_per_cm_per_sr": 0, "total_efficiency_1e-9_per_cm_per_sr": 0, "lines": [], "optical_modes_by_where_symmetry_allows_them": {"infrared": "2T1u", "neither Raman nor infrared": "T2u"}}, "ground_state": {"method": "r²SCAN", "program": "dft", "energy_above_hull_meV_per_atom": 0, "magnetic_order": "none"}, "notes_on_the_results": {"notes": ["There is no first-order Raman line. Weaker scattering by pairs of phonons isn't calculated.", "A separate calculation of its harmonic spectrum, by frozen waves, found no imaginary mode at its own wavevectors.", "The remaining notes are on the crystal's structure and ground state.", "Learned potentials relaxed some other structures of this formula and put them higher, and DFT didn't calculate them, so one may still be lower."]}, "run_times": {"this_property": ["r²SCAN DFPT Γ-point phonons with their ground state (4 atoms, 4,394 k-points): 94 s on 16 vCPUs (AMD EPYC)."]}}